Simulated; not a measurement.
{"material": "amorphous Hf₂Y₂O₇ on InP", "family": "amorphous insulators on silicon, germanium and other cubic channels", "design": {"channel": "InP", "host": "Hf", "guest": "Y", "share": 0.5, "nitrogen": 0}, "what": "one periodic stack of amorphous Hf₂Y₂O₇ and InP(001), with two interfaces", "formula": "Hf24In48Y24O96P40", "method": "A stack is periodic, with two abrupt interfaces on InP(001), and has no native oxide, interlayer, hydrogen or fixed charge. Both of the channel's faces end in In. The insulator has just enough extra anions to take the electrons of the faces' cut bonds. The insulator was melted and quenched between the faces by the learned potential PET-MAD, with every mass set to 25 u, under restraints that keep the channel whole, its back bonds free of anions, the anions apart and the film unpolarised. Then r²SCAN relaxed it for up to about eight steps at one k-point, with the channel's inner planes held, and lined up the two sides by the potentials at their atoms. The insulator's edges are medians over 6 cells of the glass alone, which PET-MAD quenched and r²SCAN relaxed. They are from PBE0 with 1/ε∞ of exact exchange, in one snapshot of PET-MAD's zero-point and 300 K vibrations. The channel's edges are HSE06's at r²SCAN's lattice, with the valence edge raised as spin–orbit coupling raises r²SCAN's. The code is our DFT code, but for the channel's lattice and spin–orbit shift and the glass's ε∞, which are VASP's.", "check_against_measurements": {"summary": "This method failed its check, against internal photoemission from one group on 12 channels and photoemission from seven groups on silicon. Between channels, a change in the insulator's conduction edge over the channel's valence edge was 0.68 eV off (root mean square), where 0.5 was allowed and predicting no change gives 0.70. A change of insulator was 0.69 eV off for electrons, against 0.64, and 0.87 for holes, against 0.92. Without silica, both were about twice as far off as predicting no change. Against internal photoemission, the conduction edges of insulators other than silica lay 0.5 eV too low on silicon, on average, and 0.5 eV too high on germanium. Barriers for holes were 0.7 eV too high on average, and Al₂O₃'s and HfO₂'s on silicon 0.9 to 2.3 eV too high. Nine of the alloy channels weren't compared, SiGe among them. The channel's gap, which the barrier for electrons subtracts, is unchecked, as are the density, the permittivity and the bonds.", "properties": {}}, "caveats": ["The potential feels no long-range field, and it sets where the ions near the interface end up, and so the interface's dipole. Melting eight pairs again in r²SCAN moved their mean barriers by up to 0.7 eV, and the standard errors leave that out.", "A stack has a gap if r²SCAN gives it over 0.3 eV at its one k-point. The others are averaged in, and the mean is unsound if they are the majority.", "By our own rule, a cell is partly crystallised if its cations' strongest Bragg peak is over half a perfect crystal's. Glassy ones have 0.15 to 0.4 of it, and some lie between.", "The hybrid's gaps of these glasses can miss those of real films by about 2 eV either way. Silica's is 9.9 eV against a measured 8.9 (Afanas'ev and Stesmans, 2000)."], "this_stack": {"electron_barrier_ev": 2.626, "hole_barrier_ev": 2.229, "r2scan_gap_at_one_k_point_ev": 1.576}, "mean_of_all_stacks": {"electron_barrier_ev": 2.709, "hole_barrier_ev": 2.146, "percent_with_a_gap": 100.0}, "partly_crystallised": false, "strongest_bragg_peak_of_the_cations": 0.17, "mean_atom_of_the_channel_faces": {"bonds_to_insulator_anions": 2.438, "bonds_to_insulator_cations": 0.125, "bonds_along_the_face": 0.0, "share_with_under_four_bonds": 0.0}, "largest_force_left_ev_angstrom": 0.041, "quench_ps": 13.8, "structure_from_learned_potential": {"lattice_angstrom": [[11.81, 0.0, 0.0], [0.0, 11.81, 0.0], [0.0, 0.0, 31.436]], "sites_fractional": [["In", 0.9754, 0.9717, 0.4865], ["In", 0.2881, 0.2904, 0.4804], ["In", 0.024, 0.4895, 0.4652], ["In", 0.2342, 0.7178, 0.4674], ["In", 0.4497, 0.9339, 0.4778], ["In", 0.7829, 0.2557, 0.4667], ["In", 0.5277, 0.5207, 0.4601], ["In", 0.7541, 0.7278, 0.4702], ["P", 0.1439, 0.3625, 0.4203], ["P", 0.3708, 0.116, 0.4332], ["P", 0.116, 0.8724, 0.4306], ["P", 0.3755, 0.6244, 0.4176], ["P", 0.6387, 0.3681, 0.4212], ["P", 0.8865, 0.1068, 0.427], ["P", 0.6223, 0.8707, 0.4288], ["P", 0.8852, 0.6169, 0.4218], ["In", 0.0026, 0.246, 0.3768], ["In", 0.2459, 0.0003, 0.3803], ["In", 0.0013, 0.7534, 0.3767], ["In", 0.2503, 0.4987, 0.3733], ["In", 0.496, 0.241, 0.3792], ["In", 0.7442, 0.9975, 0.3784], ["In", 0.5032, 0.7554, 0.3755], ["In", 0.7544, 0.5007, 0.3743], ["P", 0.125, 0.125, 0.3287], ["P", 0.375, 0.375, 0.3287], ["P", 0.125, 0.625, 0.3287], ["P", 0.375, 0.875, 0.3287], ["P", 0.625, 0.125, 0.3287], ["P", 0.875, 0.375, 0.3287], ["P", 0.625, 0.625, 0.3287], ["P", 0.875, 0.875, 0.3287], ["In", 0.0, 0.0, 0.2818], ["In", 0.25, 0.25, 0.2818], ["In", 0.0, 0.5, 0.2818], ["In", 0.25, 0.75, 0.2818], ["In", 0.5, 0.0, 0.2818], ["In", 0.75, 0.25, 0.2818], ["In", 0.5, 0.5, 0.2818], ["In", 0.75, 0.75, 0.2818], ["P", 0.125, 0.375, 0.2348], ["P", 0.375, 0.125, 0.2348], ["P", 0.125, 0.875, 0.2348], ["P", 0.375, 0.625, 0.2348], ["P", 0.625, 0.375, 0.2348], ["P", 0.875, 0.125, 0.2348], ["P", 0.625, 0.875, 0.2348], ["P", 0.875, 0.625, 0.2348], ["In", 0.0, 0.25, 0.1878], ["In", 0.25, 0.0, 0.1878], ["In", 0.0, 0.75, 0.1878], ["In", 0.25, 0.5, 0.1878], ["In", 0.5, 0.25, 0.1878], ["In", 0.75, 0.0, 0.1878], ["In", 0.5, 0.75, 0.1878], ["In", 0.75, 0.5, 0.1878], ["P", 0.125, 0.125, 0.1409], ["P", 0.375, 0.375, 0.1409], ["P", 0.125, 0.625, 0.1409], ["P", 0.375, 0.875, 0.1409], ["P", 0.625, 0.125, 0.1409], ["P", 0.875, 0.375, 0.1409], ["P", 0.625, 0.625, 0.1409], ["P", 0.875, 0.875, 0.1409], ["In", 0.9996, 0.0037, 0.0919], ["In", 0.2499, 0.2499, 0.0942], ["In", 0.0053, 0.499, 0.0949], ["In", 0.2543, 0.7455, 0.0925], ["In", 0.5023, 0.9979, 0.0946], ["In", 0.7493, 0.2529, 0.0937], ["In", 0.4959, 0.5019, 0.0937], ["In", 0.7517, 0.7519, 0.0942], ["P", 0.119, 0.3691, 0.0458], ["P", 0.3963, 0.1433, 0.051], ["P", 0.1315, 0.8793, 0.0461], ["P", 0.3788, 0.6213, 0.042], ["P", 0.627, 0.3816, 0.0468], ["P", 0.8799, 0.1443, 0.0412], ["P", 0.6232, 0.8709, 0.0463], ["P", 0.9022, 0.6458, 0.051], ["In", 0.9674, 0.3028, 0.9898], ["In", 0.2715, 0.0135, 0.0117], ["In", 0.0377, 0.7434, 0.9927], ["In", 0.251, 0.4783, 0.9978], ["In", 0.5219, 0.2535, 0.9929], ["In", 0.743, 0.014, 0.0053], ["In", 0.5342, 0.7223, 0.9928], ["In", 0.7604, 0.5266, 0.015], ["O", 0.1491, 0.7784, 0.69], ["Hf", 0.4744, 0.3784, 0.5511], ["Y", 0.9532, 0.4634, 0.6341], ["Y", 0.6195, 0.6184, 0.5593], ["O", 0.4052, 0.5767, 0.8656], ["O", 0.3176, 0.3786, 0.7589], ["O", 0.6976, 0.6608, 0.9796], ["Hf", 0.6941, 0.4401, 0.7891], ["Hf", 0.2477, 0.9593, 0.9147], ["O", 0.517, 0.4445, 0.6916], ["O", 0.7322, 0.6032, 0.7724], ["O", 0.8365, 0.4207, 0.9689], ["O", 0.1971, 0.1899, 0.717], ["O", 0.7896, 0.1096, 0.7184], ["Hf", 0.532, 0.6918, 0.8823], ["Y", 0.5207, 0.0409, 0.6676], ["Hf", 0.6628, 0.453, 0.6506], ["O", 0.5937, 0.3278, 0.932], ["O", 0.7921, 0.2443, 0.9033], ["Hf", 0.3756, 0.1448, 0.8417], ["O", 0.1537, 0.6673, 0.878], ["O", 0.3806, 0.6417, 0.6909], ["Y", 0.1051, 0.059, 0.8226], ["O", 0.5109, 0.0327, 0.7423], ["O", 0.6529, 0.3068, 0.7483], ["O", 0.4509, 0.6363, 0.943], ["O", 0.8022, 0.5917, 0.5262], ["O", 0.9585, 0.6732, 0.8419], ["Y", 0.3725, 0.5214, 0.6389], ["Y", 0.3608, 0.8256, 0.5781], ["O", 0.4254, 0.2003, 0.7068], ["Y", 0.3317, 0.821, 0.6943], ["O", 0.3321, 0.451, 0.5742], ["Hf", 0.4762, 0.3389, 0.7385], ["O", 0.2569, 0.1402, 0.7949], ["Y", 0.0533, 0.9918, 0.6091], ["Hf", 0.5276, 0.9887, 0.9323], ["O", 0.3926, 0.2271, 0.5348], ["O", 0.4453, 0.1157, 0.902], ["O", 0.2023, 0.0879, 0.958], ["O", 0.625, 0.4447, 0.5272], ["O", 0.1979, 0.8631, 0.6082], ["O", 0.0899, 0.4765, 0.754], ["O", 0.0583, 0.9469, 0.7726], ["Hf", 0.1637, 0.3589, 0.7186], ["O", 0.6946, 0.3771, 0.8476], ["O", 0.0728, 0.3289, 0.9386], ["Y", 0.2728, 0.68, 0.9289], ["O", 0.0244, 0.6067, 0.5824], ["O", 0.9776, 0.1619, 0.8531], ["O", 0.8573, 0.0788, 0.622], ["Y", 0.8057, 0.7696, 0.8143], ["Y", 0.4486, 0.4506, 0.917], ["Hf", 0.4871, 0.1202, 0.57], ["Hf", 0.0984, 0.7197, 0.6294], ["O", 0.4888, 0.7014, 0.5984], ["O", 0.1231, 0.4628, 0.8408], ["Y", 0.6676, 0.1124, 0.7735], ["O", 0.3535, 0.8245, 0.8912], ["O", 0.6732, 0.9203, 0.6671], ["Hf", 0.7446, 0.1939, 0.5969], ["O", 0.5247, 0.4735, 0.7804], ["Y", 0.0522, 0.2502, 0.5626], ["O", 0.5935, 0.0896, 0.9774], ["Hf", 0.267, 0.1852, 0.6572], ["O", 0.8931, 0.8844, 0.865], ["O", 0.5155, 0.7989, 0.7275], ["O", 0.5371, 0.4789, 0.6058], ["O", 0.9741, 0.8254, 0.6096], ["O", 0.5796, 0.265, 0.5785], ["O", 0.3574, 0.3186, 0.8682], ["Y", 0.3058, 0.4671, 0.8225], ["O", 0.4, 0.1312, 0.6218], ["O", 0.4641, 0.9687, 0.5431], ["O", 0.1459, 0.1575, 0.6155], ["O", 0.6516, 0.0302, 0.891], ["O", 0.0017, 0.9769, 0.6796], ["O", 0.8022, 0.468, 0.6911], ["Hf", 0.7924, 0.4213, 0.5426], ["O", 0.6505, 0.6385, 0.6762], ["O", 0.7132, 0.7536, 0.5948], ["O", 0.3731, 0.3328, 0.9706], ["O", 0.8152, 0.95, 0.9505], ["Hf", 0.0255, 0.8516, 0.7249], ["O", 0.517, 0.2025, 0.811], ["O", 0.3748, 0.9413, 0.9622], ["O", 0.0102, 0.3396, 0.6884], ["Y", 0.8326, 0.05, 0.8885], ["O", 0.4213, 0.9862, 0.824], ["O", 0.6819, 0.9204, 0.792], ["O", 0.2284, 0.1052, 0.8772], ["Hf", 0.0736, 0.5929, 0.7984], ["O", 0.3215, 0.8986, 0.7594], ["Hf", 0.1727, 0.5081, 0.5607], ["Y", 0.8815, 0.7274, 0.564], ["Hf", 0.872, 0.291, 0.8441], ["Hf", 0.0319, 0.7865, 0.8837], ["O", 0.8851, 0.321, 0.5869], ["Hf", 0.3343, 0.0713, 0.7436], ["Y", 0.842, 0.6458, 0.7113], ["O", 0.2562, 0.4791, 0.9284], ["O", 0.1581, 0.3548, 0.5216], ["Y", 0.0629, 0.5013, 0.9047], ["O", 0.4559, 0.8801, 0.6422], ["O", 0.5763, 0.8205, 0.9316], ["O", 0.9812, 0.6279, 0.6659], ["O", 0.8924, 0.4362, 0.8803], ["O", 0.7549, 0.2353, 0.5317], ["O", 0.0237, 0.0617, 0.5409], ["O", 0.151, 0.9021, 0.8579], ["Hf", 0.8293, 0.9883, 0.6773], ["O", 0.232, 0.6432, 0.7953], ["O", 0.8719, 0.8341, 0.5064], ["Y", 0.2958, 0.7996, 0.8247], ["O", 0.5941, 0.663, 0.4923], ["O", 0.2678, 0.364, 0.6673], ["O", 0.9463, 0.7173, 0.9347], ["O", 0.8546, 0.8378, 0.7118], ["O", 0.1374, 0.61, 0.9741], ["O", 0.6228, 0.5425, 0.9022], ["O", 0.1427, 0.5911, 0.5017], ["O", 0.7186, 0.2894, 0.6508], ["Y", 0.5255, 0.6193, 0.7315], ["Y", 0.6142, 0.208, 0.8748], ["O", 0.6969, 0.7312, 0.8663], ["O", 0.2374, 0.6314, 0.606], ["Y", 0.2393, 0.2535, 0.9257], ["O", 0.9756, 0.7025, 0.7592], ["O", 0.3065, 0.019, 0.6844], ["O", 0.4863, 0.7531, 0.8205], ["O", 0.1416, 0.8406, 0.9381], ["O", 0.7606, 0.157, 0.8294], ["Y", 0.8423, 0.2953, 0.7131], ["Hf", 0.5197, 0.8879, 0.782], ["Y", 0.768, 0.7774, 0.9293], ["O", 0.7672, 0.504, 0.6023], ["Hf", 0.6029, 0.779, 0.6417], ["O", 0.8523, 0.3563, 0.7836], ["O", 0.9033, 0.3821, 0.4954], ["O", 0.3396, 0.8105, 0.5069], ["Hf", 0.7412, 0.4196, 0.9133], ["O", 0.4135, 0.4156, 0.4915], ["O", 0.0996, 0.4014, 0.6001], ["O", 0.623, 0.074, 0.6073]]}, "structure_after_r2scan": {"lattice_angstrom": [[11.81, 0.0, 0.0], [0.0, 11.81, 0.0], [0.0, 0.0, 31.436]], "sites_fractional": [["In", 0.97, 0.9688, 0.4862], ["In", 0.2754, 0.2942, 0.4797], ["In", 0.0206, 0.483, 0.4667], ["In", 0.2291, 0.716, 0.4667], ["In", 0.4425, 0.9341, 0.4767], ["In", 0.7754, 0.2538, 0.4652], ["In", 0.5242, 0.5191, 0.4608], ["In", 0.748, 0.7247, 0.4698], ["P", 0.1397, 0.3631, 0.4187], ["P", 0.3659, 0.1163, 0.4332], ["P", 0.1119, 0.8714, 0.4302], ["P", 0.3736, 0.6247, 0.4177], ["P", 0.6334, 0.3678, 0.4204], ["P", 0.8843, 0.1061, 0.4267], ["P", 0.6188, 0.8722, 0.4289], ["P", 0.8833, 0.6143, 0.4227], ["In", 0.9995, 0.2438, 0.3766], ["In", 0.2444, 0.9989, 0.3805], ["In", 0.998, 0.7504, 0.3771], ["In", 0.2502, 0.499, 0.3732], ["In", 0.4924, 0.2386, 0.3793], ["In", 0.7424, 0.9962, 0.3785], ["In", 0.5023, 0.7549, 0.3758], ["In", 0.753, 0.4995, 0.3747], ["P", 0.125, 0.125, 0.3287], ["P", 0.375, 0.375, 0.3287], ["P", 0.125, 0.625, 0.3287], ["P", 0.375, 0.875, 0.3287], ["P", 0.625, 0.125, 0.3287], ["P", 0.875, 0.375, 0.3287], ["P", 0.625, 0.625, 0.3287], ["P", 0.875, 0.875, 0.3287], ["In", 0.0, 0.0, 0.2818], ["In", 0.25, 0.25, 0.2818], ["In", 0.0, 0.5, 0.2818], ["In", 0.25, 0.75, 0.2818], ["In", 0.5, 0.0, 0.2818], ["In", 0.75, 0.25, 0.2818], ["In", 0.5, 0.5, 0.2818], ["In", 0.75, 0.75, 0.2818], ["P", 0.125, 0.375, 0.2348], ["P", 0.375, 0.125, 0.2348], ["P", 0.125, 0.875, 0.2348], ["P", 0.375, 0.625, 0.2348], ["P", 0.625, 0.375, 0.2348], ["P", 0.875, 0.125, 0.2348], ["P", 0.625, 0.875, 0.2348], ["P", 0.875, 0.625, 0.2348], ["In", 0.0, 0.25, 0.1878], ["In", 0.25, 0.0, 0.1878], ["In", 0.0, 0.75, 0.1878], ["In", 0.25, 0.5, 0.1878], ["In", 0.5, 0.25, 0.1878], ["In", 0.75, 0.0, 0.1878], ["In", 0.5, 0.75, 0.1878], ["In", 0.75, 0.5, 0.1878], ["P", 0.125, 0.125, 0.1409], ["P", 0.375, 0.375, 0.1409], ["P", 0.125, 0.625, 0.1409], ["P", 0.375, 0.875, 0.1409], ["P", 0.625, 0.125, 0.1409], ["P", 0.875, 0.375, 0.1409], ["P", 0.625, 0.625, 0.1409], ["P", 0.875, 0.875, 0.1409], ["In", 0.9966, 0.0055, 0.0915], ["In", 0.2463, 0.2529, 0.0937], ["In", 0.0026, 0.5013, 0.0943], ["In", 0.2517, 0.7474, 0.092], ["In", 0.5002, 0.9993, 0.094], ["In", 0.7469, 0.2543, 0.0928], ["In", 0.4937, 0.5031, 0.0931], ["In", 0.7493, 0.7537, 0.0936], ["P", 0.1115, 0.3685, 0.0443], ["P", 0.3907, 0.1436, 0.05], ["P", 0.1262, 0.8799, 0.045], ["P", 0.3728, 0.6205, 0.041], ["P", 0.6213, 0.3811, 0.0452], ["P", 0.8732, 0.143, 0.0391], ["P", 0.6174, 0.8697, 0.045], ["P", 0.8976, 0.6467, 0.0493], ["In", 0.9564, 0.3039, 0.9886], ["In", 0.2637, 0.0159, 0.0099], ["In", 0.0295, 0.7469, 0.9908], ["In", 0.2403, 0.4816, 0.9961], ["In", 0.5102, 0.2537, 0.9915], ["In", 0.7315, 0.0146, 0.0029], ["In", 0.5261, 0.7217, 0.9914], ["In", 0.7539, 0.5281, 0.0135], ["O", 0.1336, 0.7745, 0.6899], ["Hf", 0.4593, 0.3815, 0.5499], ["Y", 0.9347, 0.4619, 0.6322], ["Y", 0.609, 0.6192, 0.5595], ["O", 0.3905, 0.5835, 0.8639], ["O", 0.2983, 0.381, 0.7579], ["O", 0.6892, 0.6595, 0.9768], ["Hf", 0.6797, 0.438, 0.7872], ["Hf", 0.2362, 0.9639, 0.9121], ["O", 0.5024, 0.436, 0.6917], ["O", 0.7165, 0.5994, 0.7697], ["O", 0.8256, 0.421, 0.9665], ["O", 0.1665, 0.1945, 0.7162], ["O", 0.7767, 0.1073, 0.7164], ["Hf", 0.5247, 0.6923, 0.8806], ["Y", 0.5085, 0.0407, 0.6652], ["Hf", 0.6434, 0.4484, 0.6498], ["O", 0.5793, 0.3269, 0.9296], ["O", 0.7747, 0.2421, 0.9011], ["Hf", 0.3561, 0.153, 0.8387], ["O", 0.1495, 0.6745, 0.8744], ["O", 0.3666, 0.6388, 0.6887], ["Y", 0.0874, 0.0569, 0.8195], ["O", 0.509, 0.0238, 0.7371], ["O", 0.6425, 0.306, 0.7462], ["O", 0.4414, 0.6383, 0.941], ["O", 0.7907, 0.5915, 0.5253], ["O", 0.9489, 0.6716, 0.8419], ["Y", 0.3542, 0.5101, 0.6397], ["Y", 0.3515, 0.8318, 0.5768], ["O", 0.4058, 0.1958, 0.7078], ["Y", 0.3158, 0.8175, 0.6925], ["O", 0.3161, 0.4497, 0.5731], ["Hf", 0.4579, 0.3295, 0.7429], ["O", 0.2396, 0.1346, 0.7921], ["Y", 0.0441, 0.9894, 0.6085], ["Hf", 0.5139, 0.9862, 0.9299], ["O", 0.3753, 0.2311, 0.534], ["O", 0.4285, 0.1076, 0.8968], ["O", 0.1933, 0.0916, 0.9561], ["O", 0.61, 0.4469, 0.5249], ["O", 0.1884, 0.8586, 0.6088], ["O", 0.065, 0.4725, 0.7539], ["O", 0.0362, 0.9377, 0.7724], ["Hf", 0.1445, 0.3592, 0.7167], ["O", 0.6799, 0.3751, 0.8459], ["O", 0.0596, 0.3339, 0.9371], ["Y", 0.2642, 0.6838, 0.9268], ["O", 0.0101, 0.6064, 0.5812], ["O", 0.9579, 0.1583, 0.8498], ["O", 0.8433, 0.0774, 0.6199], ["Y", 0.8, 0.7699, 0.8116], ["Y", 0.4354, 0.4529, 0.9152], ["Hf", 0.4697, 0.1246, 0.5695], ["Hf", 0.0848, 0.7162, 0.6292], ["O", 0.4793, 0.709, 0.5956], ["O", 0.1109, 0.4661, 0.8402], ["Y", 0.6549, 0.11, 0.7697], ["O", 0.3444, 0.834, 0.8889], ["O", 0.6598, 0.9214, 0.6637], ["Hf", 0.7309, 0.1925, 0.5949], ["O", 0.5094, 0.4722, 0.7803], ["Y", 0.0414, 0.248, 0.5632], ["O", 0.5804, 0.0879, 0.9743], ["Hf", 0.251, 0.1788, 0.6602], ["O", 0.8836, 0.8844, 0.8633], ["O", 0.5124, 0.7914, 0.7238], ["O", 0.5193, 0.4809, 0.6047], ["O", 0.964, 0.8243, 0.6085], ["O", 0.5642, 0.268, 0.5775], ["O", 0.3484, 0.3196, 0.8664], ["Y", 0.2922, 0.4714, 0.8207], ["O", 0.3834, 0.129, 0.6217], ["O", 0.4507, 0.9743, 0.5417], ["O", 0.1343, 0.1542, 0.6159], ["O", 0.6356, 0.0312, 0.8879], ["O", 0.9877, 0.974, 0.6784], ["O", 0.7854, 0.4654, 0.6885], ["Hf", 0.7774, 0.4202, 0.5406], ["O", 0.6347, 0.6313, 0.6737], ["O", 0.7032, 0.7505, 0.5964], ["O", 0.3619, 0.3326, 0.9678], ["O", 0.8014, 0.9504, 0.9476], ["Hf", 0.007, 0.8474, 0.723], ["O", 0.4838, 0.221, 0.799], ["O", 0.3623, 0.9407, 0.9605], ["O", 0.9917, 0.3438, 0.6855], ["Y", 0.8165, 0.0495, 0.886], ["O", 0.4203, 0.0065, 0.8132], ["O", 0.6755, 0.9163, 0.789], ["O", 0.2116, 0.111, 0.8743], ["Hf", 0.0578, 0.5905, 0.7964], ["O", 0.3179, 0.8846, 0.7594], ["Hf", 0.1577, 0.5085, 0.5609], ["Y", 0.869, 0.7284, 0.5636], ["Hf", 0.8548, 0.2899, 0.8419], ["Hf", 0.023, 0.789, 0.8818], ["O", 0.8715, 0.3185, 0.5844], ["Hf", 0.3362, 0.0607, 0.7468], ["Y", 0.8237, 0.6423, 0.7094], ["O", 0.2447, 0.481, 0.9261], ["O", 0.1378, 0.3581, 0.5195], ["Y", 0.049, 0.5055, 0.9033], ["O", 0.4409, 0.8807, 0.6419], ["O", 0.5674, 0.8202, 0.9293], ["O", 0.9652, 0.6259, 0.6647], ["O", 0.8788, 0.4337, 0.8784], ["O", 0.7381, 0.2354, 0.5296], ["O", 0.0172, 0.0586, 0.5406], ["O", 0.1414, 0.9045, 0.8553], ["Hf", 0.8156, 0.9866, 0.6748], ["O", 0.2172, 0.6387, 0.7915], ["O", 0.8641, 0.8335, 0.5055], ["Y", 0.283, 0.7898, 0.8238], ["O", 0.5865, 0.6657, 0.4918], ["O", 0.2518, 0.3589, 0.6663], ["O", 0.9389, 0.7162, 0.9325], ["O", 0.8382, 0.8336, 0.7079], ["O", 0.13, 0.6146, 0.9714], ["O", 0.6107, 0.5416, 0.8993], ["O", 0.1356, 0.5924, 0.5014], ["O", 0.7043, 0.2857, 0.649], ["Y", 0.5114, 0.6098, 0.7289], ["Y", 0.5973, 0.2083, 0.8727], ["O", 0.6883, 0.7321, 0.8638], ["O", 0.2206, 0.6231, 0.6081], ["Y", 0.2255, 0.2575, 0.9246], ["O", 0.9536, 0.701, 0.7587], ["O", 0.2912, 0.0155, 0.688], ["O", 0.4754, 0.7569, 0.8199], ["O", 0.1303, 0.8449, 0.9357], ["O", 0.739, 0.1584, 0.827], ["Y", 0.8267, 0.2945, 0.7112], ["Hf", 0.5146, 0.8804, 0.7781], ["Y", 0.76, 0.7764, 0.9269], ["O", 0.748, 0.4981, 0.6002], ["Hf", 0.5871, 0.777, 0.6419], ["O", 0.8385, 0.3552, 0.7821], ["O", 0.889, 0.3827, 0.4932], ["O", 0.3313, 0.8132, 0.5057], ["Hf", 0.7281, 0.4177, 0.9118], ["O", 0.4007, 0.4195, 0.4902], ["O", 0.0838, 0.4001, 0.5993], ["O", 0.6079, 0.0743, 0.6043]]}, "definitions": "The barrier for holes is the channel's valence edge less the insulator's, and that for electrons is the insulator's conduction edge less the channel's. By our own rule, the glass's valence edge passes over one filled level for every 20 anions, which in oxides usually puts it 0.2 to 0.7 eV under the highest, and with nitrogen can put it further. Its conduction edge passes over up to as many empty levels that are spread over fewer than ten atoms.", "run_times": ["r²SCAN and HSE06 on the channel's crystal in our DFT code (8 atoms): 28 s on 16 vCPUs (AMD EPYC).", "melt, quench and vibrations of the glass with PET-MAD, 6 runs (99 atoms): 831 to 927 s each on 4 vCPUs (Intel Xeon).", "r²SCAN relaxation of the glass in our DFT code, 6 runs (99 atoms): 112 to 301 s each on 16 vCPUs (AMD EPYC, Intel Xeon).", "levels of the glass in our DFT code, once with HSE06 and twice with dielectric-dependent PBE0, 6 runs (99 atoms): 342 to 863 s each on 16 vCPUs (AMD EPYC, Intel Xeon).", "melt and quench of the insulator on the channel with PET-MAD, 10 runs (232 atoms): 573 to 1,317 s each on 16 vCPUs (AMD EPYC, Intel Xeon).", "r²SCAN relaxation of the stack in our DFT code, 10 runs (232 atoms): 196 to 885 s each on 16 vCPUs (AMD EPYC, Intel Xeon)."]}